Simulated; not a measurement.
{"formula": "Ag2CdSiTeSe3", "space_group": "Cm", "property": "point defect", "of": {"defect": "Te vacancy"}, "method": {"name": "DD-RSH-CAM supercell at one k-point, with the atoms held where r²SCAN+rVV10 left them after a search in PBEsol, and corrected for its size", "program": "VASP 6.6.1, with our DFT code for the band gap and the permittivities, and pydefect 0.10.1 for the correction", "known_error": "Seven anion vacancies' levels were 0.2 eV from measured ones on average."}, "notes": ["Charges from +2 to −2 were calculated, in a supercell of 48 atoms whose images lie 11.1 Å apart. There, at one mean-value k-point, away from Γ, VASP relaxed 16 defect structures with PBEsol, and then, with r²SCAN+rVV10, the best at each charge that the defect held. A relaxation stops, often at its first step in the second functional, once it is predicted to gain under 4 meV more in the first or 8 meV in the second, and that gain is counted. One that runs out of steps may have up to 50 meV left. The size correction (after Kumagai and Oba) uses a static permittivity of 9.7 to 11.2 by axis.", "The remaining notes are on the crystal's structure and ground state.", "r²SCAN+rVV10 puts Cu's and Ag's filled d levels too high, so such a compound's gap is typically 0.6 to 1.1 eV too narrow, and can close."], "caution": "Some of these results are doubtful; see the notes after them.", "structure": {"cell": {"a": 8.453, "b": 8.272, "c": 7.328, "beta": 124.04}, "sites": [["Ag", "4b", 0, 0.2284, 0], ["Cd", "2a", 0.4725, 0, 0.4823], ["Si", "2a", 0.965, 0, 0.4795], ["Te", "2a", 0.3234, 0, 0.7419], ["Se", "2a", 0.8543, 0, 0.7006], ["Se", "4b", 0.3675, 0.2787, 0.2518]], "relaxed_in": "r²SCAN+rVV10", "starting_structure": "a calculated one from the Open Quantum Materials Database"}, "values": {"host_band_gap_eV": 1.52, "stable_charges": [2, 0, -1, -2], "transition_levels": [{"charges": "+2/0", "above_valence_band_eV": 0.51, "below_conduction_band_eV": 1.0}, {"charges": "0/-1", "above_valence_band_eV": 1.17, "below_conduction_band_eV": 0.34}, {"charges": "-1/-2", "above_valence_band_eV": 1.33, "below_conduction_band_eV": 0.19}]}, "ground_state": {"method": "r²SCAN+rVV10", "program": "our DFT code", "energy_above_hull_meV_per_atom": 62, "magnetic_order": "none"}, "notes_on_the_results": {"notes": ["VASP then ran DD-RSH-CAM on five of the defect's structures and on the perfect cell, with the atoms held. Those are the states that were stable in r²SCAN or might become so, and the hybrid hasn't tested any other charge. The valence-band top is the perfect cell's highest level, moved by r²SCAN's step from its k-point to the true top, and the gap of 1.5 eV is DD-RSH-CAM's by our DFT code. These values leave out spin–orbit coupling, which hardly changes the ground state's gap. DD-RSH-CAM's share of exact exchange falls from 100% at short range to 13% at long range, which is the inverse of the crystal's electronic permittivity, and is half way between at 0.4 Å.", "As the Fermi level rises through the gap, the defect's charge goes from +2 to 0, then −1, then −2. (+2/0) lies 0.51 eV above the valence-band top and 1.00 eV below the conduction-band bottom. It takes more than one electron at once (negative U), and there the charge +1 lies 0.12 eV higher. (0/−1) lies 1.17 eV above the valence-band top and 0.34 eV below the conduction-band bottom. (−1/−2) lies 1.33 eV above the valence-band top and 0.19 eV below the conduction-band bottom.", "Counting from the valence-band top, the study from r²SCAN+rVV10's energies, in HSE06's gap of 1.2 eV, has (+2/0) at 0.04 eV; (0/−1) at 1.03 eV; (−1/−2) at 1.08 eV. That puts (+2/0) 1.17 eV, (0/−1) 0.18 eV and (−1/−2) 0.13 eV below HSE06's conduction-band bottom.", "At a charge of +2, its nearest Si (at first 2.52 Å away) moves about 0.7 Å outwards, its 2 nearest Ag (at first 2.77 Å away) move about 0.6 Å outwards, and its nearest Cd (at first 2.81 Å away) moves about 0.75 Å outwards. At a charge of 0, one Ag atom nearby moves 3.3 Å, into the empty site, and then has 1 Si at 2.53 Å, 2 Ag at 2.69 to 2.96 Å, 3 Se at 2.78 to 2.87 Å and 1 Cd at 2.83 Å, while one other Ag atom moves 3.2 Å. At a charge of −1, with one unpaired electron and 46% of the atoms' spin on one Cd, one Si and one Ag, one Ag atom nearby moves 2.4 Å, and then has 1 Se at 2.59 Å, 1 Si at 2.62 Å, 1 Ag at 2.66 Å and 1 Cd at 2.85 Å, while one other Ag atom moves 2.2 Å towards the site. At a charge of −2, one Ag atom nearby moves 2.2 Å, into the empty site, and then has 1 Si at 2.46 Å, 1 Cd at 2.73 Å, 1 Ag at 2.76 Å and 1 Se at 2.76 Å, while one other Ag atom moves 1.3 Å towards the site.", "That near the conduction-band bottom, and at so high a charge, (−1/−2) may not lie in the gap at all, given the error of the correction for the cell's size.", "At a charge of 0 and −2 it has in effect become Ag on Te's site beside a vacancy of Ag. No barrier to that change was calculated, so a plain vacancy may persist, with other levels. Only the nearest neighbours are listed, so longer bonds may be left out.", "The charge −1 is stable by only 0.08 eV, which is within this method's error, so it may not be stable at all."]}, "run_times": {"this_property": ["Our DFT code, r²SCAN DFPT permittivity and Born charges with their ground state (8 atoms, 180 k-points, further k-points of its own for the field's response): 2.5 min on 16 vCPUs (AMD EPYC).", "Our DFT code, RPA@r²SCAN dielectric matrix at one q-point with its ground state (8 atoms, 4 k-points, 886 empty bands, 150 eV screening cutoff): 34 s on 16 vCPUs (AMD EPYC).", "Our DFT code, DD-RSH-CAM single point (8 atoms, 75 k-points): 1.9 min on 16 vCPUs (AMD EPYC).", "Our DFT code, DD-RSH-CAM's screened stand-in single point with band energies (8 atoms, 75 k-points, bands at 1 k-point): 2.5 min on 16 vCPUs (AMD EPYC).", "Our DFT code, r²SCAN single point, 2 runs (8 atoms): 11 s (45 k-points) and 22 s (180 k-points) on 4 vCPUs (AMD EPYC).", "Our DFT code, r²SCAN single point with band energies (8 atoms, 120 k-points, bands at 195 k-points): 22 s on 16 vCPUs (AMD EPYC).", "Our DFT code, r²SCAN single point with band energies, 2 runs (8 atoms, 120 k-points, bands at 15 k-points): 28 to 32 s each on 4 vCPUs (Intel Xeon).", "Our DFT code, HSE06 single point with band energies (8 atoms, 75 k-points, bands at 1 k-point): 80 s on 16 vCPUs (AMD EPYC).", "Our DFT code, r²SCAN single point with band energies (8 atoms, 100 k-points, bands at 4 k-points): 17 s on 4 vCPUs (AMD EPYC).", "Our DFT code, r²SCAN DFPT Γ-point phonons, permittivity and Born charges with their ground state (8 atoms, 180 k-points, further k-points of its own for the field's response): 2.6 min on 16 vCPUs (AMD EPYC).", "pydefect, finite-size charge corrections, 20 runs: 2 s each on 4 vCPUs, summing to 40 s.", "Its runs, timed or not, include those on the perfect crystal, and the semilocal search for the defect's structures."]}}